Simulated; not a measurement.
{"material": "amorphous SiO₂/largely crystalline HfO₂ with an oxide layer of 50% Dy and 50% Ta", "family": "dipole layers between amorphous silica and largely crystalline hafnia", "design": {"dopant": "Ta", "codopant": "Dy", "share": 50}, "added_cations_1e14_per_cm2": {"Dy": 3.63, "Ta": 3.63}, "method": "Learned potentials made this structure. NEP89 quenched the two films, and PET-MAD relaxed them, and then, with every mass set to 25 u, melted the middle of the stack at 5000 K, held it at 3200 K for 4.5 ps, cooled it to 1400 K in 9 ps and then to 100 K, and relaxed it. r²SCAN in our DFT code at 500 eV (PAW, Γ point, dipole correction) then relaxed it for up to 12 steps, towards 0.12 eV/Å. Atoms tagged 0 stayed where the potentials put them, and those tagged 2 moved as one body. The undoped stacks' and crystalline oxides' values were calculated beforehand in our DFT code, with the same PAW files. A threshold shift is the vacuum step of a blank, which is the same stack with a layer of HfO₂, less this stack's. The learned potential is poor for open 4f shells, so it melted Y in place of Dy, and only the DFT relaxation tells the two apart. There Dy is trivalent, with its 4f electrons held in the core, so their levels are left out of the gap.", "check_against_measurements": "This method missed its check: for six elements, differences between mean shifts were 0.32 V off, where 0.25 was allowed and predicting no change gives 0.44. That supports a large change's direction, and not its size. The other quantities are unchecked. Measured with Dy alone, in other stacks: about −0.25 V from a 1 nm cap, of which an unknown share reached the interface (Van Elshocht et al., Journal of Vacuum Science and Technology B 27, 209, 2009).", "limits": "There is no silicon channel, gate metal or fixed charge, and the layer was put at the interface by hand. The potentials have no explicit long-range electrostatics. PET-MAD's energies favour large dipoles more than r²SCAN's do, so it probably exaggerates differences between layers. The slab's free faces can set its gap. The melt's height is fixed by an assumed volume for each oxide, which the added thickness mostly repeats.", "note": "This is one small glass. Its step scatters from glass to glass by 0.6 to 1.2 V, depending on the layer, so only the mean of many is a prediction. A state's shares are as our DFT code divides it among the atoms, and another division would give other shares.", "caution": "Some of these results are doubtful; see the notes after them.", "zero_of_the_shifts": "The blank only adds HfO₂ to HfO₂, which should shift nothing, yet its vacuum step lies 0.26 ± 0.05 V from that of the stack with no layer, for an unknown cause. So the zero of these shifts is unsure by about that much, and those from the blank were mostly more negative than the measured ones. This layer's mean shift is negative from the blank and positive from the stack with no layer, so the calculation doesn't show which way it moves a threshold.", "threshold_shift_of_all_cells_V": {"mean": -0.116, "standard_error": 0.074, "cells": 128, "mean_from_the_stack_with_no_layer": 0.149}, "r2SCAN": {"vacuum_step_hafnia_less_silica_eV": -1.338, "slab_gap_eV": 3.942, "highest_filled_state_shares": {"O": 0.95, "Si": 0.0, "Hf": 0.03, "Dy": 0.02, "Ta": 0.0}, "lowest_empty_state_shares": {"O": 0.36, "Si": 0.0, "Hf": 0.08, "Dy": 0.01, "Ta": 0.54}, "threshold_shift_V": -0.123, "largest_force_left_eV_per_angstrom": 0.107, "dopants": {"Dy": {"effective_coordination_number": 5.29, "oxygen_bond_angstrom": 2.253, "share_of_its_oxygens_on_Si": 0.21, "share_of_its_oxygens_on_Hf": 0.63}, "Ta": {"effective_coordination_number": 4.85, "oxygen_bond_angstrom": 1.947, "share_of_its_oxygens_on_Si": 0.06, "share_of_its_oxygens_on_Hf": 0.59}}, "Si_O_Si_bridges": 45, "oxygens_on_one_Si": 6, "O_O_bonds": 0}, "structure_from_the_learned_potentials": {"cell_angstrom": [10.5, 10.5, 30.0], "elements": "O Si O O O O O O O O O O O Si Si Si O O Si Si O O O O Si Si O Si Si O Si O Si O O O O Si O Si Si O O O Si O O O O O Si O O O O O O O Si O Si O Si O O Si Si Si Si O O O Hf O O Hf Hf O O O O O O O O O O O O Hf O O O Hf O Hf O O O O O O Hf O Hf O O Hf Hf Hf O O Hf O O O Hf Hf O O O O Hf O Hf Hf O Hf O Hf O Hf O O Hf Hf O O O Hf O O O Hf Dy O Ta O O O O O O O O Ta Ta O Dy O Ta Dy O O O O Dy O", "tags": "011001110001000011001101111100011001001110000010100101100001111000110011111211222221112122211112112122211122112122221122112121221122211222111212111111111111111111111111", "positions_angstrom": [[9.02, 7.674, 6.357], [8.307, 7.507, 12.5], [3.64, 7.9, 10.922], [6.569, 7.898, 8.967], [5.704, 0.952, 8.009], [3.532, 9.013, 13.438], [7.517, 6.064, 12.402], [2.615, 1.436, 10.317], [7.184, 9.766, 6.419], [5.627, 4.313, 5.791], [6.888, 3.154, 7.676], [8.787, 3.227, 12.27], [9.786, 10.264, 6.317], [10.114, 6.482, 6.695], [3.222, 9.884, 6.637], [6.782, 3.162, 6.048], [9.859, 7.359, 12.923], [1.639, 6.839, 13.868], [4.653, 4.762, 7.057], [9.652, 3.538, 6.332], [5.562, 5.991, 10.587], [1.245, 7.012, 11.109], [3.261, 10.345, 8.189], [5.626, 2.92, 10.032], [5.972, 5.713, 12.105], [2.208, 7.855, 10.1], [1.781, 9.426, 9.998], [0.741, 6.536, 12.582], [9.175, 4.836, 8.954], [6.327, 1.685, 5.557], [5.993, 0.391, 6.485], [7.094, 10.338, 10.317], [2.577, 10.18, 14.106], [0.166, 2.249, 6.19], [3.303, 5.57, 6.632], [0.356, 4.967, 12.59], [5.41, 5.811, 8.023], [2.508, 6.942, 7.049], [5.655, 9.23, 12.046], [5.028, 2.882, 11.54], [7.675, 8.933, 9.679], [2.224, 7.022, 8.642], [3.272, 8.268, 6.557], [9.987, 6.098, 8.287], [8.67, 9.215, 6.848], [1.891, 0.118, 6.016], [8.281, 8.16, 10.996], [4.352, 3.371, 7.893], [5.312, 1.337, 11.906], [10.084, 5.055, 5.885], [0.534, 0.724, 6.72], [9.93, 4.354, 10.269], [1.067, 7.062, 6.338], [1.186, 9.526, 14.533], [5.814, 4.092, 12.372], [8.748, 9.251, 8.469], [8.274, 3.358, 5.476], [9.363, 3.619, 7.915], [5.638, 2.512, 8.482], [2.416, 0.89, 12.989], [6.429, 0.143, 11.803], [5.042, 6.821, 12.954], [10.206, 3.775, 11.735], [4.597, 10.316, 5.917], [0.81, 0.624, 8.349], [6.348, 6.304, 9.223], [2.295, 1.993, 11.822], [4.39, 8.262, 12.304], [2.168, 0.381, 9.239], [7.698, 5.417, 9.218], [7.467, 0.667, 12.925], [0.804, 2.583, 11.78], [0.454, 6.961, 18.931], [7.485, 5.977, 20.112], [1.48, 7.418, 17.152], [2.018, 0.834, 24.091], [9.55, 9.805, 17.906], [2.205, 5.698, 18.995], [3.767, 7.233, 24.523], [3.767, 10.04, 24.464], [7.266, 10.042, 24.472], [7.269, 1.984, 24.522], [3.768, 4.791, 24.469], [3.851, 3.812, 20.812], [5.756, 9.336, 18.523], [9.523, 5.274, 18.318], [9.008, 4.837, 22.515], [3.743, 9.011, 20.79], [9.016, 7.559, 22.708], [9.017, 0.837, 24.094], [5.516, 10.085, 22.51], [5.225, 3.819, 18.662], [0.215, 5.763, 20.551], [5.439, 10.038, 20.428], [0.628, 0.701, 20.737], [2.018, 6.085, 24.096], [8.216, 4.343, 14.81], [5.502, 1.588, 17.371], [9.006, 10.086, 22.51], [7.061, 7.167, 17.101], [7.265, 4.793, 24.477], [5.516, 4.837, 22.515], [5.519, 0.836, 24.095], [0.128, 3.296, 20.939], [7.012, 7.638, 18.981], [8.483, 0.251, 19.464], [3.767, 1.981, 24.522], [0.268, 3.422, 22.996], [9.42, 1.415, 20.748], [1.868, 4.336, 20.353], [2.015, 4.833, 22.513], [3.602, 3.095, 16.626], [3.769, 8.671, 22.993], [2.018, 2.306, 22.704], [5.518, 7.558, 22.71], [2.015, 10.082, 22.508], [0.605, 7.721, 15.397], [9.01, 4.63, 20.23], [0.265, 10.041, 24.461], [0.268, 7.233, 24.522], [9.136, 8.026, 18.782], [1.094, 8.504, 19.972], [0.268, 8.67, 22.992], [7.436, 3.508, 17.141], [7.268, 3.427, 22.999], [7.413, 1.744, 18.289], [7.269, 7.235, 24.524], [3.768, 3.422, 22.995], [3.71, 1.099, 20.661], [5.699, 4.901, 20.352], [0.269, 1.982, 24.521], [9.016, 6.087, 24.099], [5.52, 2.309, 22.71], [7.251, 3.624, 20.945], [4.709, 10.031, 16.786], [5.519, 6.086, 24.1], [9.018, 2.31, 22.708], [0.266, 4.791, 24.467], [6.952, 8.771, 20.835], [2.152, 10.196, 20.027], [5.13, 5.327, 16.093], [2.018, 7.556, 22.706], [8.958, 1.744, 14.75], [7.267, 8.676, 22.996], [3.74, 6.368, 17.591], [6.14, 9.683, 15.508], [4.156, 2.15, 19.138], [6.041, 2.714, 14.784], [8.924, 2.754, 19.262], [5.152, 6.541, 19.295], [9.978, 6.04, 15.768], [8.204, 0.491, 16.977], [7.636, 8.248, 13.753], [9.604, 8.942, 16.061], [3.216, 0.322, 15.485], [7.827, 2.789, 13.871], [5.435, 3.479, 16.406], [2.284, 2.823, 18.984], [8.159, 10.151, 14.86], [3.377, 0.477, 18.293], [9.26, 4.515, 16.525], [1.773, 1.821, 16.941], [4.236, 8.116, 16.468], [6.0, 1.424, 19.799], [3.466, 3.14, 11.898], [0.102, 3.278, 16.521], [6.069, 7.419, 15.301], [0.793, 0.185, 18.079]]}, "structure_after_r2SCAN": {"cell_angstrom": [10.5, 10.5, 30.0], "elements": "O Si O O O O O O O O O O O Si Si Si O O Si Si O O O O Si Si O Si Si O Si O Si O O O O Si O Si Si O O O Si O O O O O Si O O O O O O O Si O Si O Si O O Si Si Si Si O O O Hf O O Hf Hf O O O O O O O O O O O O Hf O O O Hf O Hf O O O O O O Hf O Hf O O Hf Hf Hf O O Hf O O O Hf Hf O O O O Hf O Hf Hf O Hf O Hf O Hf O O Hf Hf O O O Hf O O O Hf Dy O Ta O O O O O O O O Ta Ta O Dy O Ta Dy O O O O Dy O", "tags": "011001110001000011001101111100011001001110000010100101100001111000110011111211222221112122211112112122211122112122221122112121221122211222111212111111111111111111111111", "positions_angstrom": [[9.02, 7.674, 6.357], [8.388, 7.419, 12.427], [3.675, 7.883, 10.888], [6.569, 7.898, 8.967], [5.704, 0.952, 8.009], [3.612, 8.967, 13.395], [7.569, 5.993, 12.337], [2.688, 1.429, 10.284], [7.184, 9.766, 6.419], [5.627, 4.313, 5.791], [6.888, 3.154, 7.676], [8.83, 3.144, 12.146], [9.786, 10.264, 6.317], [10.114, 6.482, 6.695], [3.222, 9.884, 6.637], [6.782, 3.162, 6.048], [9.933, 7.247, 12.854], [1.774, 6.766, 13.751], [4.653, 4.762, 7.057], [9.652, 3.538, 6.332], [5.566, 5.963, 10.576], [1.285, 6.957, 11.053], [3.261, 10.345, 8.189], [5.629, 2.896, 10.035], [6.013, 5.663, 12.077], [2.232, 7.85, 10.087], [1.795, 9.424, 10.006], [0.818, 6.442, 12.515], [9.175, 4.836, 8.954], [6.327, 1.685, 5.557], [5.993, 0.391, 6.485], [7.136, 10.316, 10.302], [2.65, 10.124, 14.04], [0.166, 2.249, 6.19], [3.303, 5.57, 6.632], [0.446, 4.87, 12.552], [5.41, 5.811, 8.023], [2.508, 6.942, 7.049], [5.722, 9.17, 12.004], [5.062, 2.839, 11.552], [7.694, 8.908, 9.672], [2.224, 7.022, 8.642], [3.272, 8.268, 6.557], [9.987, 6.098, 8.287], [8.67, 9.215, 6.848], [1.891, 0.118, 6.016], [8.342, 8.102, 10.942], [4.352, 3.371, 7.893], [5.374, 1.297, 11.909], [10.084, 5.055, 5.885], [0.534, 0.724, 6.72], [9.977, 4.375, 10.243], [1.067, 7.062, 6.338], [1.264, 9.464, 14.466], [5.835, 4.061, 12.358], [8.748, 9.251, 8.469], [8.274, 3.358, 5.476], [9.363, 3.619, 7.915], [5.638, 2.512, 8.482], [2.449, 0.828, 12.932], [6.479, 0.094, 11.786], [5.102, 6.78, 12.926], [10.259, 3.716, 11.672], [4.597, 10.316, 5.917], [0.81, 0.624, 8.349], [6.348, 6.304, 9.223], [2.336, 1.951, 11.791], [4.452, 8.21, 12.261], [2.168, 0.381, 9.239], [7.698, 5.417, 9.218], [7.549, 0.584, 12.886], [0.838, 2.509, 11.696], [0.627, 6.826, 18.803], [7.647, 5.852, 19.932], [1.688, 7.302, 17.034], [2.173, 0.737, 23.925], [9.754, 9.686, 17.818], [2.368, 5.55, 18.836], [3.922, 7.136, 24.357], [3.922, 9.943, 24.298], [7.421, 9.945, 24.305], [7.424, 1.886, 24.356], [3.923, 4.693, 24.303], [4.019, 3.688, 20.643], [5.949, 9.242, 18.357], [9.695, 5.151, 18.176], [9.162, 4.74, 22.349], [3.903, 8.899, 20.618], [9.171, 7.461, 22.542], [9.172, 0.739, 23.928], [5.671, 9.988, 22.344], [5.397, 3.717, 18.51], [0.382, 5.638, 20.403], [5.598, 9.923, 20.263], [0.772, 0.565, 20.595], [2.173, 5.988, 23.93], [8.41, 4.208, 14.685], [5.699, 1.479, 17.234], [9.161, 9.988, 22.344], [7.266, 7.032, 16.949], [7.42, 4.696, 24.311], [5.671, 4.74, 22.348], [5.674, 0.738, 23.929], [0.291, 3.171, 20.778], [7.191, 7.521, 18.826], [8.641, 0.121, 19.334], [3.922, 1.884, 24.355], [0.423, 3.324, 22.83], [9.576, 1.284, 20.615], [2.029, 4.2, 20.192], [2.17, 4.735, 22.347], [3.788, 2.965, 16.548], [3.924, 8.573, 22.827], [2.173, 2.209, 22.538], [5.673, 7.461, 22.544], [2.17, 9.984, 22.342], [0.775, 7.616, 15.318], [9.169, 4.508, 20.071], [0.42, 9.943, 24.295], [0.423, 7.136, 24.355], [9.312, 7.903, 18.67], [1.269, 8.392, 19.801], [0.423, 8.573, 22.826], [7.606, 3.393, 17.014], [7.422, 3.329, 22.832], [7.597, 1.613, 18.145], [7.424, 7.137, 24.358], [3.923, 3.324, 22.829], [3.878, 0.985, 20.515], [5.864, 4.806, 20.197], [0.424, 1.884, 24.354], [9.171, 5.99, 23.933], [5.675, 2.211, 22.544], [7.399, 3.52, 20.78], [4.88, 9.955, 16.653], [5.674, 5.989, 23.933], [9.173, 2.212, 22.541], [0.421, 4.694, 24.301], [7.11, 8.657, 20.677], [2.316, 10.094, 19.871], [5.295, 5.232, 15.966], [2.172, 7.458, 22.54], [9.175, 1.613, 14.598], [7.422, 8.578, 22.83], [3.906, 6.264, 17.455], [6.336, 9.609, 15.412], [4.331, 2.044, 18.993], [6.204, 2.611, 14.68], [9.085, 2.623, 19.126], [5.321, 6.443, 19.135], [10.183, 5.916, 15.639], [8.451, 0.391, 16.851], [7.739, 8.181, 13.669], [9.761, 8.784, 15.998], [3.335, 0.26, 15.39], [7.977, 2.636, 13.779], [5.609, 3.393, 16.3], [2.433, 2.684, 18.844], [8.372, 10.035, 14.776], [3.566, 0.377, 18.154], [9.437, 4.397, 16.383], [1.946, 1.726, 16.808], [4.396, 8.044, 16.347], [6.165, 1.314, 19.657], [3.502, 3.088, 11.926], [0.274, 3.162, 16.38], [6.204, 7.352, 15.197], [1.001, 0.068, 17.953]]}, "notes_on_the_results": {"known_limit": "Where our DFT code holds a lanthanide's 4f shell in the core, it uses pslibrary's PAW files with an added f projector. That projector was set by agreement with VASP, so a repeat in VASP isn't wholly independent. "}, "run_times": ["melt and quench of 2 cells with the learned potential PET-MAD, 64 runs (168 atoms): 2,017 to 6,355 s each on 4 vCPUs (AMD EPYC, Intel Xeon).", "r²SCAN relaxation in our DFT code, 128 runs (168 atoms): 111 to 1,017 s each on 16 vCPUs (AMD EPYC, Intel Xeon).", "HSE06 single point in our DFT code, 4 runs (168 atoms): 610 to 1,222 s each on 16 vCPUs (AMD EPYC, Intel Xeon)."]}